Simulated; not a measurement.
{"material": "amorphous Al₆₉La₃₁ oxide", "family": "amorphous high-κ oxides", "design": {"base": "Al", "second": "La", "second_percent": 31, "third": null, "third_percent": 0, "fourth": null, "fourth_percent": 0, "nitrogen": 0}, "nominal_atomic_percent": {"Al": 27.6, "La": 12.4, "O": 60.0}, "method": "One cell of this glass, which learned potentials quenched from the melt and DFT then relaxed. One cell's values scatter about the glass's. Springs kept the hot anions from pairing. So fast a quench leaves more disorder than a real glass has, and the composition may really crystallise or unmix. VASP then calculated the cells in r²SCAN+rVV10 at one k-point, without spin. A cell counts as relaxed if no force is over 0.15 eV/Å. A learned potential proposes how the ions follow a strain or a field, and directions in which it slides are pinned. That can leave one cell's modulus a fifth too high. The moduli are Voigt's averages, an upper bound. Neighbours are counted within 1.32 times the cation's usual distance to its three nearest anions, and their means are over the cations. The mean bond length averages each kind of bond's median. The formation energy is from the elements' crystals and molecules, whose runs had their own cutoff and k-meshes, with no correction. The electrons' responses are plain r²SCAN's. The spectrum is of independent electrons on a finer mesh, with the empty bands raised by HSE06's shift. Tauc's line is fitted where α is 30,000 to 200,000 per cm, and no gap is given where it ends well below the cells' lowest transitions. The index is at 633 nm, from ε∞ in a finite field, with that spectrum's dispersion.", "check_against_measurements": {"summary": "Against measurements on dense films and bulk glasses of oxides and oxynitrides, this method's mean error, and its root-mean-square error in a change, were: density 1% low and 5% (45 cases); Young's modulus 18% low and 21% (29 cases); index 1% high and 3% (34 cases); dielectric constant κ 3% low and 37% (76 cases); Tauc gap 13% low and 23% (31 cases, and 1 with no value). Over amorphous materials of all sorts, they were 1% high and 2% for 50 bond lengths, and 1% high and 13% for 53 coordination numbers. No formation energy or thermal conductivity was compared.", "properties": {"density": {"bar": "met", "least_change_taken_as_resolved": "12%"}, "Young's modulus": {"bar": "missed, with an error in a change of 21% (23% among films), against a bar of 11% and 64% for predicting no change", "least_change_taken_as_resolved": "26%"}, "refractive index": {"bar": "missed, with an error in a change of 4.1% among films, against a bar of 3.5% and 19% for predicting no change", "least_change_taken_as_resolved": "7%"}, "dielectric constant κ": {"bar": "missed, with an error in a change of 37% (45% among films), against a bar of 15% and 90% for predicting no change", "least_change_taken_as_resolved": "57%"}, "Tauc gap": {"bar": "missed, with an error in a change of 23%, against a bar of 9% and 39% for predicting no change", "least_change_taken_as_resolved": "26%"}, "mean bond length": {"bar": "missed, with an error in a change of 2.7% among films, against a bar of 2% and 22% for predicting no change", "least_change_taken_as_resolved": "4%"}, "mean coordination number": {"bar": "missed, with an error in a change of 13% (15% among films), against a bar of 10% and 69% for predicting no change", "least_change_taken_as_resolved": "17%"}}}, "atoms_in_the_cell": {"Al": 28, "La": 12, "O": 60}, "density_g_per_cm3": 4.129, "youngs_modulus_gpa": 94.181, "mean_coordination": 4.95, "mean_bond_length_angstrom": 2.081, "formation_energy_ev_per_atom": -3.387, "static_dielectric_constant": 11.389, "refractive_index": 1.773, "tauc_gap_ev": 6.022, "bulk_modulus_gpa": 73.379, "shear_modulus_gpa": 36.616, "electronic_dielectric_constant": 3.083, "hse06_gap_between_levels_at_gamma_ev": 5.208, "failures": [], "structure_from_the_learned_potential": {"cubic_cell_side_angstrom": 11.054, "positions_angstrom": {"Al": [[8.181, 8.344, 0.305], [10.255, 8.198, 8.806], [5.244, 2.792, 4.056], [4.282, 8.796, 6.103], [4.722, 10.821, 3.366], [7.194, 8.525, 5.792], [7.853, 10.106, 8.191], [4.238, 9.09, 0.962], [1.61, 5.61, 1.139], [2.479, 3.511, 6.943], [1.282, 7.198, 3.148], [0.159, 2.749, 0.269], [6.667, 8.974, 2.69], [9.622, 9.282, 5.975], [6.491, 5.491, 0.583], [3.264, 6.082, 6.98], [7.565, 4.237, 3.122], [10.348, 3.203, 2.929], [1.891, 1.714, 9.266], [0.356, 8.482, 0.287], [1.809, 10.075, 2.515], [0.698, 4.823, 4.949], [6.173, 10.785, 10.352], [6.16, 2.42, 1.145], [10.537, 0.14, 8.002], [9.714, 2.431, 5.873], [3.511, 6.665, 10.246], [5.726, 4.008, 6.991]], "La": [[6.513, 6.972, 8.778], [2.573, 2.499, 2.444], [8.887, 5.325, 6.872], [2.747, 9.735, 9.232], [4.093, 3.485, 9.972], [9.749, 0.059, 2.777], [9.781, 5.438, 10.433], [7.955, 2.473, 9.246], [1.511, 11.042, 5.559], [8.945, 6.77, 3.463], [4.689, 6.318, 3.591], [4.841, 0.951, 7.044]], "O": [[3.744, 7.165, 5.697], [5.717, 2.812, 5.711], [6.768, 1.141, 0.123], [0.86, 3.66, 3.649], [8.015, 10.054, 6.331], [4.002, 4.477, 7.301], [0.833, 8.537, 9.651], [6.63, 2.756, 2.877], [1.361, 0.505, 3.325], [7.131, 9.352, 10.496], [0.973, 0.33, 8.825], [8.426, 8.42, 8.392], [3.522, 6.989, 8.505], [10.379, 9.921, 4.567], [3.205, 9.866, 7.01], [7.715, 6.658, 0.12], [6.419, 5.594, 6.968], [0.525, 7.074, 1.416], [0.554, 9.872, 1.309], [3.522, 10.26, 2.106], [6.747, 3.803, 0.205], [4.424, 2.587, 0.999], [6.584, 5.525, 2.334], [1.824, 8.738, 3.624], [0.503, 4.294, 1.059], [4.273, 1.392, 3.714], [9.553, 2.083, 4.12], [9.167, 4.415, 2.421], [5.358, 8.129, 1.874], [10.064, 3.112, 10.096], [3.074, 8.069, 0.141], [6.341, 10.652, 2.768], [9.034, 0.198, 8.812], [10.371, 6.481, 8.478], [4.533, 9.937, 4.829], [8.057, 4.994, 9.041], [5.852, 8.497, 6.908], [1.941, 5.071, 6.18], [0.177, 6.364, 4.228], [4.19, 4.101, 3.642], [8.832, 7.706, 5.698], [6.735, 8.046, 4.177], [5.126, 5.975, 10.588], [2.519, 6.059, 2.592], [6.381, 11.016, 8.584], [2.53, 5.351, 10.759], [4.608, 10.127, 10.682], [1.735, 2.067, 10.989], [10.664, 1.083, 6.536], [10.664, 9.462, 7.397], [7.868, 5.113, 4.598], [8.308, 8.765, 2.024], [9.779, 8.22, 10.708], [3.552, 1.158, 9.003], [1.902, 3.293, 8.556], [10.554, 4.002, 5.888], [5.752, 2.904, 8.378], [8.44, 2.889, 6.981], [2.696, 1.956, 6.189], [10.548, 1.945, 1.682]]}}, "structure_relaxed_by_dft": {"cubic_cell_side_angstrom": 11.08, "positions_angstrom": {"Al": [[8.204, 8.404, 0.244], [10.3, 8.176, 8.844], [5.275, 2.797, 4.053], [4.268, 8.822, 6.113], [4.718, 10.844, 3.371], [7.19, 8.556, 5.865], [7.879, 10.068, 8.436], [4.227, 9.071, 0.982], [1.601, 5.611, 1.16], [2.521, 3.511, 6.923], [1.285, 7.204, 3.186], [0.165, 2.74, 0.241], [6.673, 8.975, 2.702], [9.6, 9.305, 6.028], [6.465, 5.569, 0.584], [3.253, 6.096, 6.975], [7.619, 4.295, 3.089], [10.376, 3.237, 2.878], [1.93, 1.703, 9.252], [0.362, 8.484, 0.314], [1.799, 10.084, 2.548], [0.7, 4.812, 4.959], [6.166, 10.875, 10.386], [6.151, 2.527, 1.144], [10.552, 0.117, 8.004], [9.723, 2.412, 5.854], [3.476, 6.675, 10.259], [5.756, 3.996, 6.97]], "La": [[6.507, 6.906, 8.753], [2.56, 2.497, 2.456], [8.97, 5.325, 6.893], [2.751, 9.757, 9.261], [4.099, 3.507, 9.975], [9.739, 0.064, 2.772], [9.751, 5.435, 10.486], [7.972, 2.47, 9.241], [1.526, 11.054, 5.608], [8.985, 6.859, 3.521], [4.69, 6.31, 3.62], [4.893, 0.923, 7.056]], "O": [[3.721, 7.198, 5.698], [5.744, 2.776, 5.711], [6.691, 1.229, 0.118], [0.856, 3.67, 3.642], [8.015, 10.04, 6.488], [4.038, 4.501, 7.254], [0.827, 8.59, 9.695], [6.651, 2.824, 2.868], [1.389, 0.491, 3.371], [7.358, 9.592, 10.419], [1.015, 0.344, 8.726], [8.457, 8.352, 8.477], [3.501, 6.982, 8.515], [10.266, 9.868, 4.535], [3.186, 9.863, 7.042], [7.637, 6.753, 0.039], [6.474, 5.572, 6.927], [0.525, 7.077, 1.45], [0.546, 9.877, 1.341], [3.518, 10.25, 2.119], [6.778, 3.886, 0.202], [4.412, 2.728, 1.02], [6.609, 5.588, 2.337], [1.802, 8.755, 3.666], [0.523, 4.263, 1.077], [4.307, 1.41, 3.656], [9.561, 2.127, 4.086], [9.204, 4.465, 2.347], [5.362, 8.122, 1.886], [10.077, 3.127, 10.115], [3.046, 8.08, 0.144], [6.33, 10.652, 2.759], [9.098, 0.193, 8.893], [10.442, 6.453, 8.534], [4.518, 10.026, 4.88], [8.076, 5.0, 9.033], [5.816, 8.505, 6.943], [1.953, 5.07, 6.176], [0.175, 6.363, 4.262], [4.218, 4.124, 3.708], [8.82, 7.709, 5.771], [6.761, 8.11, 4.223], [5.096, 5.991, 10.59], [2.518, 6.064, 2.615], [6.406, 0.013, 8.622], [2.51, 5.36, 10.795], [4.69, 10.042, 10.708], [1.732, 2.041, 10.975], [10.631, 1.018, 6.496], [10.674, 9.452, 7.431], [7.968, 5.141, 4.575], [8.288, 8.77, 1.982], [9.823, 8.166, 10.759], [3.593, 1.12, 9.046], [1.983, 3.289, 8.554], [10.615, 3.956, 5.917], [5.761, 2.927, 8.382], [8.465, 2.885, 6.983], [2.72, 1.936, 6.193], [10.579, 1.942, 1.662]]}}, "run_times": ["melt and quench on the learned potential PET-MAD-S 1.6 (with VASP's single points, to correct its pressure), 6 runs (100 atoms): 3,634 to 6,560 s each on 4 vCPUs (AMD EPYC, Intel Xeon).", "r²SCAN+rVV10 relaxation in VASP, 6 runs (100 atoms): 495 to 1,492 s each on 16 vCPUs (AMD EPYC).", "r²SCAN response to a field in VASP, 4 runs (100 atoms): 1,449 to 2,441 s each on 16 vCPUs (AMD EPYC).", "r²SCAN+rVV10 force constants in VASP, 4 runs (100 atoms): 906 to 1,030 s each on 16 vCPUs (AMD EPYC).", "r²SCAN+rVV10 elastic constants in VASP, 6 runs (100 atoms): 1,264 to 2,963 s each on 16 vCPUs (AMD EPYC, Intel Xeon).", "HSE06 levels in VASP, 4 runs (100 atoms): 144 to 316 s each on 16 vCPUs (AMD EPYC, Intel Xeon).", "r²SCAN optical spectrum in VASP, 4 runs (100 atoms): 714 to 884 s each on 16 vCPUs (AMD EPYC, Intel Xeon)."]}